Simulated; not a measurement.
{"formula": "NaCaIrH6", "space_group": "F-43m", "property": "band gap", "method": {"name": "HSE06, without phonons or spin–orbit coupling, but for the values that name the coupling", "program": "dft", "known_error": "In our tests on nine compounds of Pd, Pt or Ir without moments, none an oxide, fluoride or chloride, HSE06 missed the measured gap by 0.3 eV on average, either way."}, "notes": ["If this gap lies between the filled and the empty d levels of Ir, excitations within that shell can absorb light far below it.", "HSE06's band edges were sought on its k-mesh, at points where the ground state's bands lie at or near their edges, and where its own levels pointed to a narrower gap. So a place that symmetry doesn't fix is usually taken from those bands, and is only rough.", "The change that spin–orbit coupling makes to the gap is from HSE06 made self-consistent with it.", "Coordinates of k are in the reciprocal axes of the conventional cell."], "values": {"band_gap_eV": 4.82, "gap_type": "indirect, but nearly direct", "valence_top_at": "near k = (0.75, 0.25, 0.25)", "conduction_bottom_at": "X", "least_direct_gap_eV": 4.84, "least_direct_gap_at": "X", "band_gap_with_spin_orbit_eV": 4.48, "gap_type_with_spin_orbit": "indirect", "least_direct_gap_with_spin_orbit_eV": 4.54}, "structure": {"cell": {"a": 7.175}, "sites": [["Na", "4a", 0, 0, 0], ["Ca", "4b", 0.5, 0.5, 0.5], ["Ir", "4c", 0.25, 0.25, 0.25], ["H", "24g", 0.0177, 0.25, 0.25]], "relaxed_in": "r²SCAN", "starting_structure": "a calculated one from the Materials Project"}, "ground_state": {"method": "r²SCAN", "program": "dft", "energy_above_hull_meV_per_atom": 0, "band_gap_eV": 3.83, "band_gap_with_spin_orbit_eV": 3.51, "magnetic_order": "none"}, "run_times": {"this_property": ["HSE06 single point with band energies (9 atoms, 4×4×4 k-mesh, bands at 1 k-point): 9 s on 16 vCPUs (AMD EPYC).", "HSE06 single point (9 atoms, 4×4×4 k-mesh): 5 s on 16 vCPUs (AMD EPYC).", "HSE06+SOC single point (9 atoms, 4×4×4 k-mesh): 18 s on 16 vCPUs (AMD EPYC).", "Together these used 8.5 vCPU-minutes."]}}